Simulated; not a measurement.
{"formula": "Mg3FeO4", "space_group": "P-1", "property": "Bader charges", "method": {"name": "r²SCAN+U (U = 2.5 eV on Fe), with Bader's analysis of the density", "program": "our DFT code", "known_error": "In our tests on over 100 crystals, our DFT code's and VASP's mean charges of an element differed by 0.01 e in the median, and by about 0.3 e at most, in perchlorates, where our DFT code's match a calculation with all the electrons."}, "notes": ["Sites are numbered by element in the order of the structure's list, and are given only where an element's atoms differ by 0.05 e or more.", "A Bader charge is not an oxidation state: in a salt it's usually smaller, and in an alloy it also counts how the atoms share the space.", "Our own script averages the atoms' charges, and gives any maximum of the density on a bond between two like atoms of a non-metal or metalloid to those atoms.", "The remaining notes are on the crystal's structure and ground state.", "In our tests on oxides, the gap in r²SCAN with a U missed measured ones by 0.5 eV on average, and was about as often too wide as too narrow.", "r²SCAN+U can choose the wrong magnetic order, or give one to a crystal that really has none.", "With a U, an order of the d orbitals can distort a crystal far more than it really does."], "caution": "The crystal's structure or ground state is in some doubt; see the notes after the results.", "values": {"mean_charges_e": {"Mg": 1.75, "Fe": 1.4, "O": -1.66}, "charges_of_unlike_sites_e": {"O1": -1.74, "O2": -1.63, "O3": -1.63}, "mean_basin_volumes_Å3": {"Mg": 4.5, "Fe": 9.0, "O": 13.5}}, "structure": {"cell": {"a": 2.995, "b": 4.239, "c": 6.015, "alpha": 90.36, "beta": 90.79, "gamma": 90.31}, "sites": [["Mg", "1a", 0, 0, 0], ["Mg", "2i", 0.4996, 0.5022, 0.2481], ["Fe", "1b", 0, 0, 0.5], ["O", "1c", 0, 0.5, 0], ["O", "1g", 0, 0.5, 0.5], ["O", "2i", 0.4896, 0.9971, 0.7593]], "relaxed_in": "r²SCAN+U (U = 2.5 eV on Fe)", "starting_structure": "a calculated one from the Open Quantum Materials Database"}, "ground_state": {"method": "r²SCAN+U", "program": "our DFT code", "energy_above_hull_meV_per_atom": 14, "magnetic_order": "antiferromagnetic"}, "notes_on_the_results": {"notes": ["The remaining notes are on the crystal's structure and ground state.", "The crystal's structure is within 0.1 Å of space group P2/m.", "The crystal's relaxation began in space group Pmmm with 8 atoms in the primitive cell, and didn't keep that symmetry.", "The lowest calculated mixture of competing phases rests on the fitted energy of Fe, with which that metal's compounds are usually off by 0.1 eV for each of its atoms, and seldom by over 0.3. Alloys and other metal-rich compounds of Fe are left out in r²SCAN+U, and one of them might lower the mixture."]}, "run_times": {"this_property": ["Our DFT code, r²SCAN+U single point with Bader charges (16 atoms, 270 k-points, spin-polarised): 22 s on 16 vCPUs (AMD EPYC)."]}}